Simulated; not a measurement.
{"formula": "Nb2V4Ge3C3", "space_group": "C2/c", "property": "Bader charges", "method": {"name": "r²SCAN, with Bader's analysis of the density", "program": "our DFT code", "known_error": "In our tests on over 100 crystals, our DFT code's and VASP's mean charges of an element differed by 0.01 e in the median, and by about 0.3 e at most, in perchlorates, where our DFT code's match a calculation with all the electrons."}, "notes": ["A Bader charge is not an oxidation state: in a salt it's usually smaller, and in an alloy it also counts how the atoms share the space.", "Our own script averages the atoms' charges, and gives any maximum of the density on a bond between two like atoms of a non-metal or metalloid to those atoms.", "Electrons between the atoms, as in an electride, count as an atom's unless the density has a maximum there."], "values": {"mean_charges_e": {"Nb": 1.43, "V": 1.26, "Ge": -0.82, "C": -1.82}, "mean_basin_volumes_Å3": {"Nb": 12.6, "V": 9.1, "Ge": 18.7, "C": 11.1}}, "structure": {"cell": {"a": 9.237, "b": 5.329, "c": 12.656, "beta": 104.07}, "sites": [["Nb", "8f", 0.0494, 0.0824, 0.9007], ["V", "8f", 0.1116, 0.4148, 0.0847], ["V", "8f", 0.2227, 0.4179, 0.4153], ["Ge", "4e", 0, 0.546, 0.25], ["Ge", "8f", 0.1853, 0.1014, 0.25], ["C", "4c", 0.25, 0.25, 0], ["C", "8f", 0.0857, 0.2563, 0.5]], "relaxed_in": "r²SCAN", "starting_structure": "a calculated one from the Open Quantum Materials Database"}, "ground_state": {"method": "r²SCAN", "program": "our DFT code", "energy_above_hull_meV_per_atom": 17, "magnetic_order": "none"}, "run_times": {"this_property": ["Our DFT code, r²SCAN single point with Bader charges (24 atoms, 288 k-points): 21 s on 16 vCPUs (AMD EPYC)."]}}